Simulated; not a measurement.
{"material": "amorphous Ni₅₀Zr₅₀", "nominal_atomic_percent": {"Ni": 50.0, "Zr": 50.0}, "how_its_cells_were_made": "The learned potential PET-MAD-S 1.6 cooled 6 melts of about 100 atoms (starting temperature 1800 to 2100 K) at 14 to 16 K/ps, with its pressure corrected to DFT's, to 45% of their starting temperature, and then to 300 K in a few ps. VASP, in r²SCAN at one k-point, without spin, then relaxed each glass's atoms and volume at 0 K. So fast a quench leaves more disorder than a real glass has, and the composition may really crystallise or unmix.", "cell": "Number 1 of 6. One cell's values scatter about the glass's.", "atoms_in_the_cell": {"Ni": 50, "Zr": 50}, "structure": {"method": "A learned potential's quench, relaxed in r²SCAN by VASP.", "cubic_cell_side_angstrom": 11.825, "positions_angstrom": {"Ni": [[5.8, 9.82, 0.82], [9.51, 1.82, 10.75], [7.75, 9.86, 6.85], [0.34, 1.5, 8.75], [0.53, 11.6, 5.23], [7.23, 6.66, 9.03], [5.15, 3.24, 11.07], [3.16, 6.72, 0.8], [6.46, 3.76, 1.43], [11.23, 7.9, 6.92], [9.46, 10.32, 2.37], [8.83, 0.42, 3.87], [8.75, 4.76, 6.14], [2.86, 1.37, 11.7], [4.76, 1.79, 7.48], [4.75, 10.61, 3.04], [0.88, 3.42, 7.32], [10.44, 4.26, 11.5], [1.79, 4.68, 5.4], [6.72, 5.9, 6.59], [6.16, 7.5, 4.81], [2.61, 9.21, 2.25], [11.38, 7.4, 4.5], [3.36, 5.18, 10.51], [1.62, 2.02, 2.01], [0.62, 2.48, 4.68], [9.19, 8.21, 3.59], [9.71, 5.6, 3.86], [0.85, 4.15, 9.73], [0.97, 9.39, 10.18], [3.64, 3.71, 6.76], [7.72, 4.42, 8.26], [7.04, 10.84, 8.94], [6.99, 2.09, 3.51], [4.53, 7.24, 9.61], [1.68, 7.09, 5.91], [0.82, 9.23, 5.5], [2.46, 10.75, 6.48], [3.68, 11.18, 1.06], [11.26, 11.44, 10.27], [8.69, 5.1, 1.33], [2.15, 7.17, 10.28], [0.97, 8.23, 0.66], [5.34, 3.66, 3.62], [10.37, 0.1, 0.7], [6.96, 1.67, 0.02], [4.61, 9.76, 9.35], [8.67, 2.59, 7.12], [4.43, 5.46, 2.52], [9.41, 6.2, 8.09]], "Zr": [[8.27, 11.26, 11.2], [6.61, 8.71, 10.52], [9.15, 3.05, 4.36], [0.15, 9.45, 2.95], [10.58, 6.83, 1.87], [4.86, 7.99, 2.54], [9.0, 6.61, 10.93], [1.13, 11.23, 0.6], [1.88, 6.58, 3.16], [9.03, 2.47, 1.39], [6.23, 3.44, 6.0], [7.14, 5.55, 3.36], [2.35, 11.81, 3.5], [7.11, 11.63, 2.08], [11.28, 5.19, 5.95], [5.74, 5.99, 0.16], [0.79, 5.64, 0.03], [3.44, 9.06, 4.93], [3.09, 2.74, 9.48], [4.91, 11.14, 7.39], [7.81, 3.91, 10.84], [2.28, 11.57, 9.58], [11.16, 0.82, 3.05], [4.82, 1.72, 1.73], [2.31, 5.56, 7.96], [3.02, 3.19, 3.99], [0.13, 10.41, 7.79], [6.78, 1.86, 8.92], [4.23, 5.94, 5.37], [2.23, 1.35, 6.69], [9.45, 0.25, 8.6], [4.98, 0.79, 4.72], [7.85, 8.3, 1.51], [2.61, 8.64, 8.07], [10.56, 9.22, 11.66], [10.88, 1.52, 6.35], [0.25, 2.2, 11.4], [5.31, 4.87, 8.79], [3.4, 9.06, 11.47], [8.81, 7.36, 5.86], [11.7, 4.02, 2.68], [10.34, 3.7, 8.81], [11.61, 6.94, 9.23], [9.99, 10.27, 5.29], [5.84, 8.12, 7.42], [6.89, 9.79, 4.44], [5.16, 0.08, 10.86], [9.22, 8.92, 8.68], [7.67, 0.55, 6.06], [3.15, 3.95, 0.88]]}}, "density": {"method": "The volume that VASP's r²SCAN gave after the learned potential's quench.", "known_error": "Against 31 measured amorphous metals it was 3% high on average, and its root-mean-square error in a change was 9%.", "g_per_cm3": 7.53}, "resistivity": {"method": "Calculated by the Kubo–Greenwood formula, in r²SCAN without spin, by our plane-wave PAW DFT code, at 500 eV on a shifted 3×3×3 mesh. The formula's delta function is broadened to a half-width of 0.1 eV at 1/e of its height. The conductivity is averaged over the axes. The structure is VASP's relaxed one, with no thermal motion, so the temperature enters only by the Fermi function. Spin–orbit coupling, localisation beyond the cell, and a real sample's impurities, voids and surfaces are left out.", "known_error": "It narrowly missed our bar on 93 measured amorphous metals with under 40% of Mn, Fe and Co. It was about 10% low on average, and the root-mean-square error of the logarithm was 26% (32% among films), against 53% for one constant. By a split made afterwards, the 71 that are based on transition metals give 21% against 28%, with 83% of clearly different pairs in the right order, where our bar is 85%. All ten that measure over 300 µΩ cm came out at 0.4 to 0.7 of that. Only one of the 93 held nitrogen, and none was a boride or phosphide of an early transition metal.", "cautions": ["Some of these results are doubtful; see the notes after them."], "at_300_k_microohm_cm": 177.0, "at_other_broadenings_microohm_cm": {"0.05 eV": 180.0, "0.2 eV": 171.0, "0.4 eV": 163.0}, "notes_on_the_results": {"cautions": ["In this cell, the program found no broadening at which the conductivity is level at 300 K.", "Among the checked alloys that were calculated at 100 to 200 µΩ cm, one constant did as well as this method (22%), so a small difference from another such alloy may not be real."]}}, "density_of_states": {"method": "Our sums over the same levels, in r²SCAN without spin, by our plane-wave PAW DFT code, each broadened by exp(−x²/s²) with s = 0.15 eV, and counting both spins.", "known_error": "It wasn't checked against measurements. A measured Sommerfeld coefficient is larger than the bare one, by the electrons' coupling to vibrations and spins.", "at_the_fermi_level_per_ev_and_atom": 0.83}, "run_times": ["r²SCAN ground state and Kubo–Greenwood sums in our DFT code (100 atoms): 347 s on 16 vCPUs (AMD EPYC)."]}